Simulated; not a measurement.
{"formula": "MnIr3", "space_group": "C2/m", "property": "relaxed structure and formation energy", "method": {"name": "r²SCAN", "program": "dft", "known_error": "On magnetic metals in our tests, it missed measured formation enthalpies by 0.08 eV per atom and volumes by 2% on average. Its competing phases and elements may have used any of our builds. Put on one zero, their energies agreed within 0.13 meV per atom in nine of ten, but about one magnetic run in fifty ended in another state."}, "notes": ["A learned potential took the relaxation's first steps, and DFT finished it. No distortion of lower symmetry was looked for, except any that an order of spins or orbitals brings, so the crystal may be unstable against one.", "The values with spin–orbit coupling rest on a further run, with no atom moved and the spins started along c. All the others leave it out.", "The hull is built from a list of measured and predicted phases of these elements, in the same method. Most of those were relaxed by a learned potential and then loosely by DFT, which in a few left the potential's cell as it was.", "In our tests the cohesive energies of 22 transition metals missed by 0.4 eV per atom on average, and a compound carries its elements' errors in proportion.", "The states at the Fermi level are averaged over about 0.1 eV.", "A label such as Ir1 counts that element's sites, in the structure's order.", "The formation energy is relative to antiferromagnetic δ-Mn (lower in r²SCAN than its usual form) and fcc Ir.", "A non-collinear magnetic order, of which none was calculated, may be lower.", "r²SCAN can give a metal moments that are too large, or that the real one lacks, and can choose the wrong order."], "caution": "Some of these results are doubtful; see the notes after them.", "values": {"formation_energy_eV_per_atom": -0.225, "energy_above_hull_meV_per_atom": 28, "cohesive_energy_eV_per_atom": 6.38, "band_gap_eV": 0.0, "states_at_fermi_level_per_eV_per_atom": 0.68, "unenhanced_sommerfeld_coefficient_mJ_per_K2_per_mol_of_atoms": 1.61, "density_g_per_cm3": 18.7, "volume_Å3_per_atom": 14.02, "magnetic_order": "antiferromagnetic", "kind_of_order_is_decided_in_this_method": true, "net_moment_μB_per_formula_unit": 0.0, "formation_energy_with_spin_orbit_eV_per_atom": -0.229, "band_gap_with_spin_orbit_eV": 0.0, "states_at_fermi_level_with_spin_orbit_per_eV_per_atom": 0.72, "dimensions_of_bonding": 3, "is_polar": false, "nearest_neighbours_Å": {"Ir–Ir": 2.69, "Mn–Ir": 2.7}, "neighbours": {"Mn": "10 Ir (8 at 2.70 and 2 at 2.72 Å) and 2 Mn at 2.73 Å [cuboctahedron]", "Ir1": "8 Ir (6 at 2.70 and 2 at 2.73 Å) and 4 Mn at 2.70 Å [cuboctahedron]", "Ir2": "9 Ir at 2.69 to 2.73 Å and 3 Mn (2 at 2.70 and 1 at 2.72 Å) [cuboctahedron]"}, "lowest_mixture_of_other_formulas": [{"formula": "MnIr7", "space_group": "Fm-3m", "share_of_atoms": 0.667, "formation_energy_eV_per_atom": -0.144, "structure_is_from": "Alexandria"}, {"formula": "MnIr", "space_group": "P4/mmm", "share_of_atoms": 0.333, "formation_energy_eV_per_atom": -0.471, "structure_is_by_analogy": true}], "energy_above_that_mixture_meV_per_atom": 28}, "structure": {"cell": {"a": 8.96, "b": 2.727, "c": 4.669, "beta": 100.55}, "sites": [["Mn", "2a", 0, 0, 0], ["Ir", "2d", 0, 0.5, 0.5], ["Ir", "4i", 0.2504, 0, 0.7487]], "relaxed_in": "r²SCAN", "before_relaxation": {"source": "a calculated one from the Alexandria database", "space_group": "C2/m", "cell": {"a": 8.972, "b": 2.75, "c": 4.672, "beta": 100.59}, "sites": [["Mn", "2a", 0, 0, 0], ["Ir", "2d", 0, 0.5, 0.5], ["Ir", "4i", 0.2517, 0, 0.7512]]}}, "notes_on_the_results": {"notes": ["Another structure of this formula, one built by analogy with a form of FeIr₃, in space group I4/mmm, lies 12 meV per atom below the crystal. That structure has a formation energy of −0.237 eV per atom and 13.9 Å³ per atom, and is listed with 4 atoms in its primitive cell. On its own mesh of k-points, that structure's gap is zero in r²SCAN.", "In its magnetic order, a distortion shifts atoms by up to 0.02 Å, which is averaged out in the structure that is given."]}, "run_times": {"relaxation_and_ground_state": ["The learned potential PET-OMat, first guess at the structure, which DFT may not use (4 atoms): 12 s on 4 vCPUs (AMD EPYC).", "r²SCAN single point, 7 runs (4 atoms, spin-polarised): from 19 s (160 k-points) to 34 s (1,024 k-points, light settings) on 4 vCPUs (Intel Xeon), summing to 3.1 min.", "r²SCAN single point, 16 runs (spin-polarised): from 9 s (8 atoms, 480 k-points, light settings) to 5.9 min (16 atoms, 1,152 k-points) on 16 vCPUs, summing to 20 min.", "r²SCAN relaxation, 10 runs (spin-polarised): from 18 s (4 atoms, 756 k-points, 6 steps) to 5.8 min (16 atoms, 1,152 k-points, 4 steps) on 16 vCPUs, summing to 16 min.", "r²SCAN single point with band energies, 2 runs (16 atoms, 1,152 k-points, bands at 241 k-points, spin-polarised): 5.0 to 6.1 min each on 16 vCPUs (Intel Xeon).", "r²SCAN single point with density of states (16 atoms, 90 k-points, 720-point k-mesh for the density of states, spin-polarised): 62 s on 16 vCPUs (Intel Xeon).", "r²SCAN+SOC single point with density of states (16 atoms, 90 k-points, 720-point k-mesh for the density of states): 4.7 min on 16 vCPUs (Intel Xeon).", "Together these used 14 vCPU-hours."]}}